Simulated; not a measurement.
{"formula": "EuO", "space_group": "Fm-3m", "property": "relaxed structure and ground state", "method": {"name": "r²SCAN", "program": "ABINIT 10.8.3", "in_general": "The crystal is relaxed with density functional theory in ABINIT, a plane-wave PAW code, using r²SCAN, a meta-GGA functional, with spin. DFT starts from a learned potential's guess (PET-MAD or PET-OMat) where that lies near the starting structure, and from the starting structure too where the guess goes far. A few collinear magnetic orders are tried wherever a moment survives, and the relaxation keeps the starting symmetry unless such an order lowers it. All this is at 0 K, for perfectly ordered crystals, without zero-point energy, spin–orbit coupling, a Hubbard U or long-range dispersion forces. ABINIT's PAW files are the JTH set, which was made with PBE.", "caveats": ["r²SCAN can make the volume of a compound of divalent Eu 5% too small. It also binds trivalent Eu too weakly, by about 0.6 eV for each Eu atom beyond its usual error, in our test against measurement.", "The ground state's runs didn't search the filling of the open d or f shell, so a state of lower energy, perhaps with a gap, may have been missed."]}, "notes": ["r²SCAN can make the volume of a compound of divalent Eu 5% too small. It also binds trivalent Eu too weakly, by about 0.6 eV for each Eu atom beyond its usual error, in our test against measurement."], "caution": "Some of these results are doubtful; see the notes after them.", "values": {"volume_Å3_per_atom": 16.12, "density_g_per_cm3": 8.65, "band_gap_eV": 0.0, "magnetic_order": "ferromagnetic", "net_spin_moment_μB_per_formula_unit": 6.95, "largest_atomic_spin_moment_μB": 6.57}, "structure": {"cell": {"a": 5.052}, "sites": [["Eu", "4a", 0, 0, 0], ["O", "4b", 0.5, 0.5, 0.5]], "relaxed_in": "r²SCAN", "starting_structure": "a measured one from the Crystallography Open Database", "before_relaxation": {"space_group": "Fm-3m", "cell": {"a": 5.144}, "sites": [["Eu", "4a", 0, 0, 0], ["O", "4b", 0.5, 0.5, 0.5]]}}, "measured": ["Measured at an unlisted temperature: a = 5.144 Å (Wyckoff, Crystal Structures, volume 1, 1963; COD 9008633). The relaxed volume is 5.3% smaller."], "notes_on_the_results": {"notes": ["Relaxed EuO: space group Fm-3m, 2 atoms in the primitive cell, 16.12 Å³ per atom, 8.65 g/cm³", "Neighbours: Eu has 6 O at 2.53 Å [EuO₆ octahedron]. O has 6 Eu at 2.53 Å. The shortest Eu–Eu distance is 3.57 Å.", "Magnetism: ferromagnetic, with a net moment of 6.95 μB per formula unit (μ₀M = 2.513 T). The pairs that O bridges at over 140° are Eu–O–Eu at 5.05 Å (180°). The moments within atomic spheres, whose radii are about 0.4 of each atom's shortest bond and so grow with it, are Eu 6.57, O −0.09 μB.", "This is the lowest state found from six collinear starts. On the structure relaxed from parallel spins, rougher runs with fewer k-points give the states these energies in meV per Eu, by the share of Eu–Eu pairs that are opposed: parallel, 0; 1/4 at 3.57 Å and half at 5.05 Å, +13.7; 1/3 at 3.57 Å and 1/3 at 5.05 Å, +21; 2/3 at 3.57 Å and none at 5.05 Å, +45; half at 3.57 Å and all at 5.05 Å, +53. With each relaxed and with the full k-points, the best other state lies 13.3 meV per Eu higher. The best other state turns over less often than the simplest orders do, as with two layers up and two down, or unevenly, as with one spin in four. The lowest of those simplest orders lies at +44 meV per Eu with the full k-points. The list leaves out further states, from +58 up.", "Band gap (r²SCAN): none, as the valence and conduction bands overlap, by at least 0.46 eV. The density of states at the Fermi level, averaged over about 0.1 eV, is 0.61 per eV per atom. Its spin polarisation is 84%, in favour of the majority spin. But r²SCAN puts europium's filled 4f states too high, which often closes a gap, and makes what is said of the two spins unreliable. The electrons here nearly fill whole bands, so the real crystal may well be a semiconductor."], "on_the_method": {"caveats": ["The density of states at the Fermi level, averaged over about 0.1 eV, is 0.61 per eV per atom. Its spin polarisation is 84%, in favour of the majority spin. But r²SCAN puts europium's filled 4f states too high, which often closes a gap, and makes what is said of the two spins unreliable."]}}, "run_times": {"this_calculation": ["ABINIT, r²SCAN single point, 9 runs (spin-polarised): from 39 s (2 atoms, 5×5×5 k-mesh, light settings) to 85 min (8 atoms, 1,024 k-points) on 16 vCPUs (AMD EPYC), summing to 2.0 h.", "The learned potential PET-OMat, finite-difference Hessian to precondition DFT's relaxation, 6 runs: from 7 s to 9 s (both of those: 8 atoms) on 4 vCPUs, summing to 51 s.", "ABINIT, r²SCAN relaxation, 7 runs (spin-polarised): from 3.9 min (2 atoms, 15×15×15 k-mesh, 2 steps) to 88 min (8 atoms, 1,024 k-points, 2 steps) on 16 vCPUs (AMD EPYC), summing to 2.9 h.", "ABINIT, r²SCAN single point with band energies (2 atoms, 16×16×16 k-mesh, bands at 132 k-points, spin-polarised): 3.9 min on 16 vCPUs (AMD EPYC).", "Together these used 80 vCPU-hours."]}}